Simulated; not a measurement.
{"material": "amorphous As₃₁Ge₉Te₆₀", "family": "selector and phase-change alloys", "design": {"base": "Te", "second": "Ge", "second_percent": 9, "third": "As", "third_percent": 31, "fourth": null, "fourth_percent": 0}, "nominal_atomic_percent": {"As": 31.0, "Ge": 9.0, "Te": 60.0}, "method": "One cell of this glass, which learned potentials quenched from the melt and DFT then relaxed. One cell's values scatter about the glass's. The melts were cooled under a load, which was chosen to bring six trial glasses near their measured densities. So fast a quench leaves more disorder than a real glass has, and the composition may really crystallise or unmix. VASP then calculated the cells in r²SCAN+rVV10 at one k-point, without spin. A cell counts as relaxed if no force is over 0.15 eV/Å. A learned potential proposes how the ions follow a strain or a field, and directions in which it slides are pinned. That can leave one cell's modulus a fifth too high. The moduli are Voigt's averages, an upper bound. Neighbours are counted within 0.4 Å of the sum of their covalent radii but not across four-membered rings, and their means are over the atoms. The mean bond length averages each kind of bond's median. The formation energy is from the elements' crystals and molecules, whose runs had their own cutoff and k-meshes, with no correction. The electrons' responses are plain r²SCAN's. The spectrum is of independent electrons on a finer mesh, with the empty bands raised by HSE06's shift. Tauc's line is fitted where α is 100,000 to 400,000 per cm. The index is at 1550 nm, from that spectrum alone. The index leaves out the defects' absorption, below the Tauc gap or under 0.25 eV in r²SCAN. A nearly gapless cell's index can be a fifth from the others'.", "check_against_measurements": {"summary": "Against measurements on chalcogenide films and glasses, this method's mean error, and its root-mean-square error in a change, were: density 3% low and 4% (32 cases, and 1 with no value); Young's modulus 14% low and 20% (32 cases); index 7% high and 11% (18 cases); dielectric constant κ 4% high and 24% (8 cases, and 2 with no value); Tauc gap 22% low and 29% (27 cases). Over amorphous materials of all sorts, they were 1% high and 2% for 50 bond lengths, and 1% high and 13% for 53 coordination numbers. Between like materials the Tauc gap did no better than predicting no change. There were too few cases to judge dielectric constant κ. No formation energy or thermal conductivity was compared.", "properties": {"density": {"bar": "met", "least_change_taken_as_resolved": "10%"}, "Young's modulus": {"bar": "missed, with an error in a change of 20%, against a bar of 13% and 44% for predicting no change", "least_change_taken_as_resolved": "22%"}, "refractive index": {"bar": "missed, with an error in a change of 11%, against a bar of 3.5% and 22% for predicting no change", "least_change_taken_as_resolved": "13%"}, "mean bond length": {"bar": "missed, with an error in a change of 2.7% among films, against a bar of 2% and 22% for predicting no change", "least_change_taken_as_resolved": "4%"}, "mean coordination number": {"bar": "missed, with an error in a change of 13% (15% among films), against a bar of 10% and 69% for predicting no change", "least_change_taken_as_resolved": "17%"}}, "failed": {"Tauc gap, between like materials": "an error in a change of 29%, against a bar of 9% and 24% for predicting no change"}}, "atoms_in_the_cell": {"As": 30, "Ge": 9, "Te": 59}, "density_g_per_cm3": 5.462, "youngs_modulus_gpa": 25.2, "mean_coordination": 2.571, "mean_bond_length_angstrom": 2.654, "formation_energy_ev_per_atom": 0.103, "bulk_modulus_gpa": 19.371, "shear_modulus_gpa": 9.819, "failures": [], "structure_from_the_learned_potential": {"cubic_cell_side_angstrom": 14.613, "positions_angstrom": {"As": [[7.447, 0.666, 11.145], [13.841, 9.543, 1.746], [1.153, 13.908, 4.756], [9.04, 3.268, 1.543], [2.053, 8.984, 4.661], [5.103, 8.032, 11.092], [8.929, 9.629, 4.599], [3.157, 4.169, 4.034], [11.013, 10.228, 5.778], [5.099, 0.242, 11.871], [10.15, 8.609, 13.615], [3.723, 5.606, 2.094], [2.447, 7.928, 6.918], [12.673, 4.162, 13.684], [9.075, 11.752, 10.879], [0.499, 6.317, 6.703], [1.179, 9.801, 8.008], [1.959, 0.599, 6.779], [7.898, 4.681, 4.069], [14.205, 0.169, 13.502], [5.522, 4.966, 13.179], [0.732, 2.583, 5.985], [8.262, 13.423, 12.581], [6.808, 11.68, 9.836], [4.292, 0.331, 9.509], [7.574, 7.559, 6.717], [8.951, 4.115, 8.915], [1.653, 13.891, 12.405], [5.784, 10.2, 4.788], [4.27, 5.159, 6.041]], "Ge": [[6.233, 6.242, 5.046], [13.289, 6.563, 13.396], [6.863, 14.508, 0.671], [5.362, 3.046, 6.712], [3.477, 10.942, 4.982], [0.11, 10.009, 5.766], [10.82, 2.412, 11.266], [1.644, 7.583, 10.872], [8.688, 11.554, 3.12]], "Te": [[1.25, 6.93, 13.347], [12.919, 8.232, 5.194], [3.631, 6.163, 9.919], [0.257, 1.009, 2.985], [10.821, 12.92, 2.54], [5.746, 4.232, 1.05], [14.373, 13.22, 1.021], [2.816, 10.494, 14.231], [1.672, 1.152, 10.455], [7.367, 0.912, 3.153], [4.806, 1.117, 1.93], [4.837, 7.455, 13.658], [13.163, 1.693, 7.179], [10.5, 0.469, 13.148], [7.956, 3.022, 6.117], [10.185, 1.468, 8.971], [5.49, 12.262, 12.114], [13.7, 12.379, 5.222], [7.014, 14.053, 8.783], [2.194, 2.378, 14.517], [3.086, 12.751, 3.151], [11.415, 13.176, 8.55], [7.841, 2.099, 13.997], [6.776, 12.757, 4.436], [5.258, 2.795, 9.329], [10.544, 0.546, 4.205], [5.775, 9.403, 7.261], [4.835, 11.48, 1.257], [3.095, 9.798, 10.832], [0.099, 3.957, 0.792], [8.321, 9.425, 11.865], [10.213, 9.262, 8.099], [9.696, 5.475, 0.383], [9.227, 7.944, 2.588], [9.309, 4.516, 11.563], [10.035, 6.134, 4.59], [0.956, 5.62, 4.074], [9.557, 12.806, 6.517], [11.189, 5.354, 8.257], [14.201, 7.458, 9.365], [12.414, 10.576, 9.06], [7.99, 10.615, 0.798], [12.521, 13.473, 11.958], [11.892, 8.004, 11.747], [10.8, 11.034, 14.489], [3.227, 3.739, 12.336], [5.116, 7.62, 3.127], [14.43, 14.236, 8.86], [7.011, 6.14, 8.854], [13.769, 10.726, 14.001], [4.36, 0.913, 5.602], [11.787, 4.003, 5.967], [1.558, 4.154, 7.954], [11.412, 2.382, 2.238], [12.623, 7.233, 1.221], [1.815, 8.947, 1.728], [0.661, 11.949, 10.971], [2.956, 11.82, 7.356], [13.328, 3.145, 11.355]]}}, "structure_relaxed_by_dft": {"cubic_cell_side_angstrom": 14.691, "positions_angstrom": {"As": [[7.48, 0.657, 11.107], [14.084, 9.508, 1.737], [1.05, 13.999, 4.716], [9.154, 3.245, 1.645], [2.029, 9.047, 4.532], [4.89, 8.135, 11.024], [8.809, 9.688, 4.803], [3.242, 4.286, 4.086], [10.889, 10.465, 5.965], [5.182, 0.036, 11.854], [10.088, 8.533, 13.644], [3.834, 5.859, 2.226], [2.284, 7.942, 6.766], [12.717, 4.04, 13.856], [9.411, 11.823, 11.042], [0.288, 6.399, 6.559], [1.029, 9.81, 7.912], [2.009, 0.464, 6.81], [7.835, 4.819, 4.234], [14.158, 0.365, 13.649], [5.822, 5.134, 13.352], [0.93, 2.565, 6.013], [8.385, 13.522, 12.583], [7.343, 11.765, 9.604], [4.262, 0.442, 9.583], [7.452, 7.685, 7.056], [9.027, 3.92, 8.876], [1.623, 14.322, 12.569], [5.744, 10.321, 5.057], [4.172, 5.213, 6.206]], "Ge": [[6.187, 6.339, 5.343], [13.301, 6.458, 13.504], [6.643, 0.106, 0.376], [5.317, 3.088, 6.806], [3.388, 10.995, 5.095], [0.072, 10.032, 5.636], [10.966, 2.335, 11.368], [1.438, 7.425, 10.827], [8.526, 11.536, 3.208]], "Te": [[1.196, 6.588, 13.262], [13.094, 8.121, 5.154], [3.539, 6.257, 9.755], [0.363, 1.073, 2.818], [10.729, 12.762, 2.509], [5.93, 4.571, 1.23], [14.435, 13.439, 1.111], [3.275, 10.75, 13.981], [1.846, 1.515, 10.628], [7.388, 0.776, 2.956], [4.889, 1.423, 2.021], [4.87, 7.552, 13.649], [13.29, 1.466, 6.591], [10.451, 0.467, 13.337], [7.849, 2.904, 6.012], [10.217, 1.312, 9.156], [5.542, 12.111, 11.572], [13.693, 12.381, 5.109], [7.102, 14.227, 8.717], [2.364, 2.406, 14.574], [2.963, 12.854, 3.317], [11.716, 13.15, 8.838], [8.016, 2.348, 14.077], [6.769, 12.87, 4.608], [5.407, 2.839, 9.436], [10.701, 0.404, 4.091], [5.504, 9.439, 7.503], [5.116, 12.043, 1.127], [2.755, 9.748, 10.928], [0.148, 3.869, 0.802], [8.33, 9.558, 11.962], [10.304, 9.339, 8.277], [9.919, 5.521, 0.65], [9.476, 7.995, 2.894], [9.504, 4.509, 11.448], [9.956, 6.245, 4.995], [0.959, 5.598, 4.035], [9.899, 12.881, 6.635], [11.345, 4.978, 8.086], [14.034, 7.242, 9.378], [12.681, 10.491, 9.111], [7.501, 10.556, 0.966], [12.563, 13.545, 12.24], [11.933, 7.925, 11.822], [10.909, 10.906, 14.513], [3.727, 3.626, 12.512], [5.286, 7.795, 3.338], [14.395, 0.056, 9.132], [7.088, 6.117, 9.136], [13.692, 10.763, 14.138], [4.393, 0.894, 5.713], [11.856, 3.756, 5.663], [1.191, 4.061, 8.126], [11.509, 2.167, 2.071], [12.804, 7.172, 1.285], [2.003, 9.376, 1.483], [0.79, 12.571, 10.76], [2.712, 11.855, 7.453], [13.517, 2.991, 11.576]]}}, "run_times": ["melt and quench on a learned NEP in LAMMPS, and an anneal on PET-MAD-S 1.6, 6 runs (98 to 102 atoms): 755 to 1,048 s each on 4 vCPUs (AMD EPYC, Intel Xeon).", "r²SCAN+rVV10 relaxation in VASP, 6 runs (98 to 102 atoms): 772 to 2,384 s each on 16 vCPUs (AMD EPYC).", "r²SCAN response to a field in VASP (98 atoms): 8,308 s on 16 vCPUs (AMD EPYC).", "r²SCAN+rVV10 force constants in VASP (98 atoms): 621 s on 16 vCPUs (AMD EPYC).", "r²SCAN+rVV10 elastic constants in VASP, 6 runs (98 to 102 atoms): 860 to 2,041 s each on 16 vCPUs (AMD EPYC, Intel Xeon).", "HSE06 levels in VASP, 4 runs (98 to 102 atoms): 167 to 259 s each on 16 vCPUs (AMD EPYC, Intel Xeon).", "r²SCAN optical spectrum in VASP, 4 runs (98 to 102 atoms): 778 to 1,015 s each on 16 vCPUs (AMD EPYC).", "r²SCAN response to a field in VASP, with no result, 3 runs: 141 to 9,679 s each on 16 vCPUs (AMD EPYC)."]}